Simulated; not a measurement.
{"formula": "C12H8MnN4S2", "space_group": "C2/c", "property": "surface energy and band edges", "of": {"face": "(1 1 0)", "termination": "2 H (out of C3H2NS), with 2 C at 0.85 Å, C2H2 at 1.97 Å, CNS at 3.04 Å, H at 3.48 Å, H at 3.58 Å, CH at 3.92 Å, C3NS (out of C3H2NS) at 4.32 Å and C at 4.51 Å beneath it as cut"}, "method": {"name": "r²SCAN+rVV10 on a slab, with HSE06 for the band edges that are marked so", "program": "dft", "known_error": "Magnets with a gap are untested, and on ten faces of other crystals ionisation energies were on average 0.8 eV too low in r²SCAN and 0.4 eV off in HSE06, and up to 1.7 and 1.1 too low."}, "notes": ["The slab was started in the crystal's magnetic order, and no other was tried at the face.", "Layers, chains or molecules can stay where the learned potential left them, with forces under the limit, so the outer atoms' moves are unsure.", "The moments are sizes, for each element's outermost atoms, however deep those lie. Each is within a sphere whose radius is about 0.4 of its atom's shortest bond, so a change in that bond at the face changes the value by that alone.", "The cut isn't flat, but goes round some atoms.", "The cut breaks no bond between nearest neighbours.", "The slab's atoms weren't shaken in DFT, so any distortion that orders the orbitals at the face may have been missed. In our tests with a U on six faces whose ions have a choice of orbitals, shaking lowered two surface energies, by 12 and 23%.", "The slab is bare and stoichiometric. A learned potential (PET-OMat) chose its cut and starting positions, from which r²SCAN+rVV10 relaxed it, with its middle held. A reconstruction may have been missed.", "The remaining notes are on the crystal's structure and ground state.", "Without a U, the gap in r²SCAN+rVV10 of a compound with moments on an open d shell can be several times too narrow.", "r²SCAN+rVV10 can choose the wrong magnetic order, or give one to a crystal that really has none."], "structure": {"cell": {"a": 7.519, "b": 15.917, "c": 10.505, "beta": 91.04}, "sites": [["Mn", "4e", 0, 0.0904, 0.25], ["C", "8f", 0.0844, 0.2316, 0.889], ["C", "8f", 0.0877, 0.2792, 0.2198], ["C", "8f", 0.1592, 0.1531, 0.8697], ["C", "8f", 0.1749, 0.3527, 0.1849], ["C", "8f", 0.1801, 0.3019, 0.8536], ["C", "8f", 0.2001, 0.0302, 0.551], ["N", "8f", 0.1492, 0.0143, 0.1321], ["N", "8f", 0.1602, 0.2031, 0.1995], ["H", "8f", 0.0454, 0.2384, 0.569], ["H", "8f", 0.0895, 0.0966, 0.8963], ["H", "8f", 0.1155, 0.4138, 0.1993], ["H", "8f", 0.1289, 0.3648, 0.868], ["S", "8f", 0.2345, 0.4072, 0.5607]], "relaxed_in": "r²SCAN+rVV10", "starting_structure": "a measured one from the Crystallography Open Database", "slab": {"atoms": 162, "thickness_A": 20.4, "surface_cell": {"a": 8.8, "b": 10.51, "gamma": 89.6}}}, "values": {"surface_energy_J_per_m2": 0.16, "ionisation_energy_eV": 4.2, "electron_affinity_eV": 2.67, "ionisation_energy_hse06_eV": 5.34, "electron_affinity_hse06_eV": 2.28, "gap_at_face_eV": 1.53, "tensile_surface_stress_averaged_over_directions_N_per_m": 0.1, "outer_atoms_move_out_from_slab_middle_A": {"H": -0.42}, "moment_within_spheres_of_topmost_atoms_μB": {"Mn": 4.02}, "their_moment_within_spheres_in_the_crystal_μB": {"Mn": 4.02}}, "ground_state": {"method": "r²SCAN+rVV10", "program": "dft", "energy_above_hull_meV_per_atom": 216, "magnetic_order": "antiferromagnetic"}, "run_times": {"this_property": ["The learned potential PET-OMat, first guess at the structure, which DFT may not use (54 atoms): 27 s on 4 vCPUs (AMD EPYC).", "The learned potential PET-OMat, screening and relaxations of candidate slabs, 6 runs: from 9 s (at most 96 atoms) to 31 min (at most 200 atoms, 12 faces) on 16 vCPUs (AMD EPYC), summing to 46 min.", "r²SCAN+rVV10 relaxation in a fixed cell, 6 runs (spin-polarised, cell with vacuum): from 3.7 min (162 atoms, 9 k-points, 7 steps) to 9.2 min (162 atoms, 4 k-points, 9 steps) on 16 vCPUs (Intel Xeon), summing to 33 min.", "r²SCAN+rVV10 single point, 12 runs (spin-polarised): from 27 s (54 atoms, 24 k-points) to 3.5 min (108 atoms, 6 k-points, cell with vacuum) on 16 vCPUs (Intel Xeon), summing to 21 min.", "r²SCAN+rVV10 single point with band energies, 4 runs (spin-polarised): from 19 s (54 atoms, 12 k-points, bands at 1 k-point) to 5.3 min (162 atoms, 9 k-points, bands at 20 k-points, cell with vacuum) on 16 vCPUs (Intel Xeon), summing to 15 min.", "HSE06 single point with band energies (54 atoms, 12 k-points, bands at 3 k-points, spin-polarised): 2.6 min on 16 vCPUs (Intel Xeon).", "HSE06 single point, 3 runs (108 atoms, spin-polarised, cell with vacuum): from 5.5 min (4 k-points) to 8.6 min (6 k-points) on 16 vCPUs (Intel Xeon), summing to 21 min.", "Together these used 37 vCPU-hours.", "These runs were for 3 cuts of its faces together."]}}